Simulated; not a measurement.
{"formula": "Na2ZnSn2S6", "space_group": "Fdd2", "property": "relaxed structure and ground state", "method": {"name": "PBE", "program": "VASP 6.6.1", "in_general": "The crystal is relaxed with density functional theory in VASP, a plane-wave PAW code, using PBE, a GGA functional, with spin. DFT starts from a learned potential's guess (PET-MAD or PET-OMat) where that lies near the starting structure, and from the starting structure too where the guess goes far. A few collinear magnetic orders are tried wherever a moment survives, and the relaxation keeps the starting symmetry unless such an order lowers it. All this is at 0 K, for perfectly ordered crystals, without zero-point energy, spin–orbit coupling, a Hubbard U or long-range dispersion forces. VASP gives the energies, forces and stresses, and our own optimiser moves the atoms and the cell, with the stress corrected for the finite cutoff."}, "values": {"volume_Å3_per_atom": 26.63, "density_g_per_cm3": 3.07, "formation_energy_eV_per_atom": -0.715, "band_gap_eV": 1.7, "least_direct_gap_eV": 1.7, "magnetic_order": "none"}, "structure": {"cell": {"a": 13.162, "b": 24.016, "c": 7.414}, "sites": [["Na", "16b", 0.0799, 0.2022, 0], ["Zn", "8a", 0, 0, 0.2426], ["Sn", "16b", 0.1219, 0.1119, 0.5128], ["S", "16b", 0.04, 0.4226, 0.5594], ["S", "16b", 0.0567, 0.3645, 0.0717], ["S", "16b", 0.1045, 0.2669, 0.6734]], "relaxed_in": "PBE", "starting_structure": "a measured one from the Crystallography Open Database", "before_relaxation": {"space_group": "Fdd2", "cell": {"a": 12.951, "b": 23.58, "c": 7.285}, "sites": [["Na", "16b", 0.0803, 0.2028, 0], ["Zn", "8a", 0, 0, 0.2381], ["Sn", "16b", 0.1234, 0.1115, 0.511], ["S", "16b", 0.0374, 0.4209, 0.5546], ["S", "16b", 0.0545, 0.364, 0.0696], ["S", "16b", 0.1035, 0.266, 0.6728]]}}, "measured": ["Measured at an unlisted temperature: a = 12.951 Å, b = 23.580 Å and c = 7.285 Å (Yohannan and Vidyasagar, Journal of Solid State Chemistry, 2016; COD 1561496). The relaxed volume is 5.3% larger. In the measured cell, the relaxed fractional coordinates put every atom within 0.06 Å of its measured place."], "notes_on_the_results": {"notes": ["Relaxed Na₂ZnSn₂S₆: space group Fdd2, 22 atoms in the primitive cell, 26.63 Å³ per atom, 3.07 g/cm³", "Neighbours: Na has 5 S (4 at 2.84 to 2.95 and 1 at 3.42 Å) [2 more S at 3.95 to 3.99 Å]. Zn has 4 S (2 at 2.36 and 2 at 2.37 Å) [ZnS₄ tetrahedron]. Sn has 4 S (2 at 2.40, 1 at 2.46 and 1 at 2.48 Å) [SnS₄ tetrahedron, angles 101 to 116°]. S1 has 1 Zn at 2.36 Å, 1 Sn at 2.40 Å (Zn–S–Sn 103°) and 2 Na at 2.95 and 3.42 Å. S2 has 2 Sn at 2.46 and 2.48 Å (102° apart) and 1 Na at 2.90 Å. S3 has 1 Zn at 2.37 Å, 1 Sn at 2.40 Å (Zn–S–Sn 102°) and 2 Na at 2.84 and 2.90 Å. The shortest Na–Sn distance is 3.70 Å, Zn–Sn 3.72 Å and Sn–Sn 3.83 Å.", "Formation energy: −0.715 eV per atom, from bcc Na (space group Im-3m), hcp Zn (space group P6_3/mmc), grey Sn (space group Fd-3m) and orthorhombic S₈ (space group Fddd).", "Magnetism: no moments survive from a start with parallel spins.", "Band gap (PBE): 1.70 eV, direct, at Γ."]}, "run_times": {"this_calculation": ["VASP, PBE single point, 2 runs (22 atoms): 1.9 min (12 k-points, spin-polarised, light settings) and 2.5 min (48 k-points) on 32 vCPUs (AMD EPYC).", "The learned potential PET-OMat, finite-difference Hessian to precondition DFT's relaxation (22 atoms): 12 s on 4 vCPUs (AMD EPYC).", "VASP, PBE relaxation (22 atoms, 12 k-points, 3 steps): 2.9 min on 32 vCPUs (AMD EPYC).", "VASP, PBE single point with band energies (22 atoms, 15 k-points, bands at 42 k-points): 5.0 min on 32 vCPUs (AMD EPYC).", "Together these used 6.5 vCPU-hours."]}}